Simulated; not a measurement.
{"property": "hyperfine couplings of a paramagnetic defect, as ESR and ENDOR would see them", "host": "wurtzite AlN", "formula": "AlN", "defect": "Cd on a site of Al", "symbol": "Cd_Al", "charge": 0, "spin_S": "1/2", "method": "Every coupling is calculated by DFT, and not measured, in the plane-wave PAW program VASP 6.6.1 (a patched build), with the tensors as in Szász, Hornos, Marsman and Gali (Phys. Rev. B 88, 075202). Each is under its method's name: the screened hybrid HSE06; DD-PBE0, an unscreened hybrid with a share of 1/ε∞ = 0.236 of exact exchange (with ε∞ from r²SCAN in our DFT code); the meta-GGA r²SCAN; or the GGA PBEsol. With less exact exchange a trapped carrier tends to spread further. The cell has 160 sites, on r²SCAN's lattice from our DFT code, with the Γ point alone, a cutoff of 400 eV and the PAW files Al_GW, Cd_GW and N. The starting structure and the spin came from an earlier search over sites, shapes and spins, in r²SCAN and HSE06 in our DFT code. HSE06 relaxed it at that spin, aiming at forces under 0.05 eV/Å. Each method was then made self-consistent at that one structure and spin, from HSE06's orbitals. To show the one k-point's error, which is probably smaller in the hybrids, PBEsol was also run on a 2×2×2 Monkhorst–Pack mesh. The contact term includes VASP's perturbative term for the core's polarisation at N, which VASP finds with a GGA's potential in every method. It leaves out the frozen core's polarisation at Al and Cd. The calculation is scalar-relativistic, with no spin–orbit coupling, and so has no g shift and no orbital term. It has no vibrations either. Nuclear spins, moments and abundances are from EasySpin's table, after Stone (IAEA INDC(NDS)-0658 and 0650).", "lab_check": "For nuclei other than transition-metal guests' own, the method passed its check against 73 measured couplings of 45 centres: HSE06's median error in a coupling's size was 7%, with 65 within 30%. DD-PBE0's was 7%, r²SCAN's 10% and PBEsol's 19%. HSE06's median error in 16 measured quadrupole couplings' sizes was 8%, and 58 of 71 centres had the point group of their source's model. Signs weren't checked, and many of the measured values were read from abstracts or from others' tables. Another 8 measured centres have no finished calculation.", "known_error": "In tests in HSE06 on a few centres, the largest coupling of the atom with the most spin changed by up to 7% in a cell twice as large (5 centres, in SiC, AlN, Si₃N₄ and HfO₂), by up to 3% with a higher cutoff and finer grids (9 centres), and by under 1% when relaxed further (10). In the first two of those tests, weaker couplings changed by up to 11% and 6%. All of those were at the Γ point. For five more centres in smaller cells of InGaZnO₄, In₂O₃ and ZnO, three of them at a mean-value point, the higher cutoff and finer grids changed none by over 4%. In narrower gaps the spin reaches further, and the errors are larger: for Se⁺ in Si, in PBEsol, 512 sites on a mesh changed the nearest Si's coupling by about 20%, and a weaker one by over a factor of two. Each PAW file was tested on a few small radicals or free ions, against all-electron X2C in PySCF in the same functional, with the coupling's operator by our own code. Each isotope below has VASP's error in a for the worst test with s-like spin, and for the worst with pure p or d spin, whose a comes from polarisation alone, where there was such a test. Those errors are percentages of the all-electron HSE06 value, and a positive one lies on the side away from zero. With p or d spin, much of r²SCAN's and PBEsol's difference from HSE06 in a is this error in the core's treatment, so b and the atoms' spins compare the functionals more fairly. The field gradients weren't tested in that way. Quadrupole couplings of B, Zn, Ga, Ge and In may be somewhat off. Searching 61 defects again, with three times the random moves, found a lower state at 7 of their 183 stable charges (4%).", "definitions": "Couplings are for H = S·A·I, with the state's whole spin S, and include the sign of the isotope's magnetic moment. The isotropic part a is the contact term. The axial part b is half of the dipolar principal value of largest size, so an axial tensor has a + 2b along its axis and a − b across it. At g = 2, 28.0 MHz splits a line by 1 mT. Vzz is the electric field gradient's principal value of largest size, and η is |Vxx − Vyy|/|Vzz|. In the methods other than HSE06, b and Vzz are from the principal values whose axes lie nearest to HSE06's. An atom's spin is the net spin, in electrons, of all the space that is nearer to it than to any other atom, so a vacancy's is shared among its neighbours. The parts by angular momentum are those within its PAW sphere, which misses much of a diffuse orbital and can take in some of a neighbour's. Places are in Å from the defect's middle. They and the axes are in the Cartesian frame of the primitive cell below. A small v is a vacancy.", "notes": ["The a of Cd is rough here, as it leaves out the core's polarisation. VASP's term for that is 14% of it in PBEsol.", "The quadrupole coupling of Al may be somewhat too small, through its PAW file."], "structure_in_HSE06": {"in_words": "One Cd lies on a 4-fold site of Al, with 4 N at 2.12 to 2.26 Å.", "atoms_as_element_x_y_z_spin": ["Cd 0.00 0.00 0.00 0.05", "N -1.77 -1.03 -0.57 0.06", "N 1.77 -1.03 -0.57 0.06", "N 0.00 2.05 -0.57 0.06", "N 0.00 0.00 2.26 0.58"]}, "spin_on_all_atoms_by_element": {"HSE06": {"Al": 0.0, "Cd": 0.05, "N": 0.95}, "DD-PBE0": {"Al": 0.0, "Cd": 0.05, "N": 0.95}, "r²SCAN": {"Al": 0.0, "Cd": 0.06, "N": 0.94}, "PBEsol": {"Al": 0.02, "Cd": 0.06, "N": 0.92}, "PBEsol on the mesh": {"Al": 0.02, "Cd": 0.07, "N": 0.91}}, "isotopes": {"¹¹¹Cd": {"I": "1/2", "γ/2π_MHz/T": -9.069, "natural_abundance_percent": 12.8, "tests_on_radicals": {"with s-like spin": {"all_electron_a_in_HSE06_MHz": -3658, "VASP's_error_percent": {"HSE06": -2, "r²SCAN": -4, "PBEsol": 2}}, "VASP's_error_in_b_in_HSE06_percent": 3}}, "¹⁴N": {"I": "1", "γ/2π_MHz/T": 3.078, "Q_barn": 0.02044, "natural_abundance_percent": 99.632, "tests_on_radicals": {"with s-like spin": {"all_electron_a_in_HSE06_MHz": 127, "VASP's_error_percent": {"HSE06": 2, "r²SCAN": 13, "PBEsol": 5}}, "with pure p spin": {"all_electron_a_in_HSE06_MHz": 26.2, "VASP's_error_percent": {"HSE06": 6, "r²SCAN": 67, "PBEsol": 22}}, "VASP's_error_in_b_in_HSE06_percent": 3}}, "²⁷Al": {"I": "5/2", "γ/2π_MHz/T": 11.103, "Q_barn": 0.1466, "natural_abundance_percent": 100.0, "tests_on_radicals": {"with s-like spin": {"all_electron_a_in_HSE06_MHz": 640, "VASP's_error_percent": {"HSE06": -1, "r²SCAN": -5, "PBEsol": 0}}, "with pure p spin": {"all_electron_a_in_HSE06_MHz": -118, "VASP's_error_percent": {"HSE06": 4, "r²SCAN": 11, "PBEsol": -4}}, "VASP's_error_in_b_in_HSE06_percent": 0}}}, "about_the_shells": "No symmetry was imposed on the runs. The approximate point group has those of the crystal's operations that keep the nearby atoms within 0.07 Å (0.2 Å in a flexible network, if its bonds match), and the main spins and their couplings within 15%, in HSE06 or on a mesh if one was run. Spins and tensors are averaged over it, since the supercell and its k-point often have less symmetry than the defect. Where they split like nuclei by more than that, the group found is too low. A shell is the nuclei of one element that lie about as far from the defect's middle and whose principal values match within about 5% of the largest, by symmetry or by chance. Its values are their mean, and its place, neighbours and axis are those of one of them. Only the defect's own atoms, those with the most spin and the most strongly coupled are given, and none that lies nearly as close to the defect's image in the next cell. The values are for one frozen structure, whose spin can be gathered on fewer atoms than ESR finds. A real centre that hops or tunnels between like distortions shows their average, and one on another of the host's sites may differ.", "approximate_point_group": "C3v", "shells": [{"nucleus": "¹¹¹Cd", "count": 1, "role": "the defect's own", "place_Å": "0.00 0.00 0.00", "from_the_nearest_atom_with_the_most_spin_Å": 2.26, "neighbours": "4 N at 2.12 to 2.26 Å", "spin_on_each_atom": {"HSE06": 0.052, "DD-PBE0": 0.053, "r²SCAN": 0.056, "PBEsol": 0.062, "PBEsol on the mesh": 0.065}, "spin_in_its_sphere_in_HSE06": {"s": -0.016, "p": 0.026, "d": 0.053, "f": 0.003}, "isotropic_a_MHz": {"HSE06": 431, "DD-PBE0": 425, "r²SCAN": 326, "PBEsol": 133, "PBEsol on the mesh": 136}, "axial_b_MHz": {"HSE06": -57.0, "DD-PBE0": -57.2, "r²SCAN": -53.1, "PBEsol": -49.3, "PBEsol on the mesh": -50.7}, "principal_values_in_HSE06_MHz": [488, 488, 317], "axis_of_b_in_HSE06": "0.00 0.00 1.00"}, {"nucleus": "¹⁴N", "count": 1, "role": "the one with the most spin in HSE06", "place_Å": "0.00 0.00 2.26", "neighbours": "3 Al at 1.90 Å and 1 Cd at 2.26 Å", "spin_on_each_atom": {"HSE06": 0.581, "DD-PBE0": 0.578, "r²SCAN": 0.505, "PBEsol": 0.396, "PBEsol on the mesh": 0.409}, "spin_in_its_sphere_in_HSE06": {"s": 0.013, "p": 0.388}, "isotropic_a_MHz": {"HSE06": 16.5, "DD-PBE0": 15.8, "r²SCAN": 30.6, "PBEsol": 10.0, "PBEsol on the mesh": 10.5}, "core's_part_of_a_in_HSE06_MHz": -28.2, "axial_b_MHz": {"HSE06": 28.2, "DD-PBE0": 28.1, "r²SCAN": 25.2, "PBEsol": 19.0, "PBEsol on the mesh": 19.7}, "principal_values_in_HSE06_MHz": [72.9, -11.7, -11.7], "axis_of_b_in_HSE06": "0.00 0.00 1.00", "quadrupole_coupling_eQVzz/h_MHz": {"HSE06": 5.19, "DD-PBE0": 5.18, "r²SCAN": 4.57, "PBEsol": 3.77, "PBEsol on the mesh": 3.87}, "η_in_HSE06": 0.0}, {"nucleus": "²⁷Al", "count": 3, "place_Å": "1.62 -0.94 2.60", "from_the_nearest_atom_with_the_most_spin_Å": 1.9, "neighbours": "4 N at 1.87 to 1.90 Å", "spin_on_each_atom": {"HSE06": -0.003, "DD-PBE0": -0.003, "r²SCAN": -0.003, "PBEsol": 0.0, "PBEsol on the mesh": 0.0}, "spin_in_its_sphere_in_HSE06": {"s": -0.002, "p": -0.004, "d": 0.003}, "isotropic_a_MHz": {"HSE06": -22.3, "DD-PBE0": -22.1, "r²SCAN": -19.8, "PBEsol": -14.5, "PBEsol on the mesh": -14.8}, "axial_b_MHz": {"HSE06": 0.75, "DD-PBE0": 0.75, "r²SCAN": 0.5, "PBEsol": 0.44, "PBEsol on the mesh": 0.49}, "principal_values_in_HSE06_MHz": [-23.4, -22.8, -20.8], "axis_of_b_in_HSE06": "0.86 -0.50 0.13", "quadrupole_coupling_eQVzz/h_MHz": {"HSE06": 5.05, "DD-PBE0": 5.05, "r²SCAN": 4.58, "PBEsol": 4.35, "PBEsol on the mesh": 4.37}, "η_in_HSE06": 0.19}, {"nucleus": "¹⁴N", "count": 3, "place_Å": "1.56 -0.91 4.49", "from_the_nearest_atom_with_the_most_spin_Å": 2.87, "neighbours": "4 Al at 1.89 Å", "spin_on_each_atom": {"HSE06": 0.044, "DD-PBE0": 0.044, "r²SCAN": 0.046, "PBEsol": 0.047, "PBEsol on the mesh": 0.047}, "spin_in_its_sphere_in_HSE06": {"s": 0.002, "p": 0.032}, "isotropic_a_MHz": {"HSE06": 2.82, "DD-PBE0": 2.74, "r²SCAN": 3.64, "PBEsol": 1.81, "PBEsol on the mesh": 1.69}, "core's_part_of_a_in_HSE06_MHz": -2.4, "axial_b_MHz": {"HSE06": 2.52, "DD-PBE0": 2.52, "r²SCAN": 2.61, "PBEsol": 2.5, "PBEsol on the mesh": 2.49}, "principal_values_in_HSE06_MHz": [7.85, 0.32, 0.28], "axis_of_b_in_HSE06": "0.49 -0.28 0.83", "quadrupole_coupling_eQVzz/h_MHz": {"HSE06": 0.16, "DD-PBE0": 0.16, "r²SCAN": 0.16, "PBEsol": 0.2, "PBEsol on the mesh": 0.16}, "η_in_HSE06": 0.54}, {"nucleus": "¹⁴N", "count": 3, "place_Å": "-1.77 -1.03 -0.57", "from_the_nearest_atom_with_the_most_spin_Å": 3.49, "neighbours": "3 Al at 1.83 to 1.87 Å and 1 Cd at 2.12 Å", "spin_on_each_atom": {"HSE06": 0.058, "DD-PBE0": 0.059, "r²SCAN": 0.063, "PBEsol": 0.063, "PBEsol on the mesh": 0.065}, "spin_in_its_sphere_in_HSE06": {"s": 0.001, "p": 0.042}, "isotropic_a_MHz": {"HSE06": 1.34, "DD-PBE0": 1.26, "r²SCAN": 2.63, "PBEsol": 0.84, "PBEsol on the mesh": 0.83}, "core's_part_of_a_in_HSE06_MHz": -3.05, "axial_b_MHz": {"HSE06": 3.14, "DD-PBE0": 3.14, "r²SCAN": 3.33, "PBEsol": 3.13, "PBEsol on the mesh": 3.16}, "principal_values_in_HSE06_MHz": [7.62, -1.82, -1.78], "axis_of_b_in_HSE06": "0.58 0.34 0.74", "quadrupole_coupling_eQVzz/h_MHz": {"HSE06": 1.21, "DD-PBE0": 1.22, "r²SCAN": 1.2, "PBEsol": 1.2, "PBEsol on the mesh": 1.24}, "η_in_HSE06": 0.32}, {"nucleus": "²⁷Al", "count": 1, "place_Å": "0.00 0.00 5.06", "from_the_nearest_atom_with_the_most_spin_Å": 2.8, "neighbours": "4 N at 1.89 to 1.90 Å", "spin_on_each_atom": {"HSE06": -0.003, "DD-PBE0": -0.003, "r²SCAN": -0.003, "PBEsol": -0.001, "PBEsol on the mesh": -0.001}, "spin_in_its_sphere_in_HSE06": {"s": 0.001, "p": -0.002, "d": -0.001}, "isotropic_a_MHz": {"HSE06": 5.39, "DD-PBE0": 5.48, "r²SCAN": 4.6, "PBEsol": 4.03, "PBEsol on the mesh": 5.56}, "axial_b_MHz": {"HSE06": 0.34, "DD-PBE0": 0.34, "r²SCAN": 0.33, "PBEsol": 0.35, "PBEsol on the mesh": 0.37}, "principal_values_in_HSE06_MHz": [6.08, 5.05, 5.05], "axis_of_b_in_HSE06": "0.00 0.00 1.00", "quadrupole_coupling_eQVzz/h_MHz": {"HSE06": 1.39, "DD-PBE0": 1.39, "r²SCAN": 1.51, "PBEsol": 1.57, "PBEsol on the mesh": 1.53}, "η_in_HSE06": 0.0}, {"nucleus": "¹⁴N", "count": 1, "place_Å": "0.00 0.00 -2.96", "from_the_nearest_atom_with_the_most_spin_Å": 5.22, "neighbours": "4 Al at 1.91 to 1.92 Å", "spin_on_each_atom": {"HSE06": 0.013, "DD-PBE0": 0.013, "r²SCAN": 0.016, "PBEsol": 0.016, "PBEsol on the mesh": 0.019}, "spin_in_its_sphere_in_HSE06": {"s": 0.001, "p": 0.009}, "isotropic_a_MHz": {"HSE06": 2.3, "DD-PBE0": 2.29, "r²SCAN": 2.95, "PBEsol": 2.36, "PBEsol on the mesh": 2.5}, "core's_part_of_a_in_HSE06_MHz": -0.64, "axial_b_MHz": {"HSE06": 0.71, "DD-PBE0": 0.71, "r²SCAN": 0.85, "PBEsol": 0.8, "PBEsol on the mesh": 0.93}, "principal_values_in_HSE06_MHz": [3.72, 1.59, 1.59], "axis_of_b_in_HSE06": "0.00 0.00 1.00", "quadrupole_coupling_eQVzz/h_MHz": {"HSE06": 0.17, "DD-PBE0": 0.17, "r²SCAN": 0.19, "PBEsol": 0.17, "PBEsol on the mesh": 0.18}, "η_in_HSE06": 0.0}, {"nucleus": "²⁷Al", "count": 1, "place_Å": "0.00 0.00 -4.88", "from_the_nearest_atom_with_the_most_spin_Å": 7.14, "neighbours": "4 N at 1.89 to 1.92 Å", "spin_on_each_atom": {"HSE06": 0.002, "DD-PBE0": 0.002, "r²SCAN": 0.002, "PBEsol": 0.002, "PBEsol on the mesh": 0.003}, "spin_in_its_sphere_in_HSE06": {"p": 0.001}, "isotropic_a_MHz": {"HSE06": 1.73, "DD-PBE0": 1.82, "r²SCAN": 2.54, "PBEsol": 2.59, "PBEsol on the mesh": 2.44}, "axial_b_MHz": {"HSE06": 0.47, "DD-PBE0": 0.47, "r²SCAN": 0.58, "PBEsol": 0.6, "PBEsol on the mesh": 0.69}, "principal_values_in_HSE06_MHz": [2.67, 1.26, 1.26], "axis_of_b_in_HSE06": "0.00 0.00 1.00", "quadrupole_coupling_eQVzz/h_MHz": {"HSE06": 2.27, "DD-PBE0": 2.27, "r²SCAN": 2.29, "PBEsol": 2.22, "PBEsol on the mesh": 2.24}, "η_in_HSE06": 0.0}], "agreement_between_methods": {"about": "Each is against HSE06. The overlap is 1 − Σ|s − s′|/Σ(|s| + |s′|) over all atoms, and is 1 where their spins are the same. The counts and the mean are over the shells above that have a principal value of 5 MHz or more in HSE06, and the mean is of the changes' sizes, in the principal value whose axis lies nearest to that of HSE06's largest. DD-PBE0 has nearly HSE06's share of exact exchange in this host, so their agreement is little test.", "DD-PBE0": {"overlap_of_the_atoms'_spins": 1.0, "shells_with_the_same_sign_of_a": "6 of 6", "same_strongest_shell": true, "mean_change_in_the_largest_principal_value_percent": 1}, "r²SCAN": {"overlap_of_the_atoms'_spins": 0.93, "shells_with_the_same_sign_of_a": "6 of 6", "same_strongest_shell": true, "mean_change_in_the_largest_principal_value_percent": 16}, "PBEsol": {"overlap_of_the_atoms'_spins": 0.82, "shells_with_the_same_sign_of_a": "6 of 6", "same_strongest_shell": true, "mean_change_in_the_largest_principal_value_percent": 29}}, "host_crystal": {"space_group": "P6_3mc", "primitive_cell_Å": ["3.1071 0.0000 0.0000", "-1.5536 2.6908 0.0000", "0.0000 0.0000 4.9789"], "supercell_matrix": [[-4, 0, 0], [1, -2, 2], [2, 5, 0]], "nearest_image_Å": 12.4}, "run_times": ["a rough start in PBEsol or PBEsol+U, an HSE06 relaxation, and the couplings in HSE06 and then in the three other methods, and in PBEsol on a mesh, in VASP (160 atoms): 2,808 s on 16 vCPUs (Intel Xeon)."]}